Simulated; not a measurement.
{"formula": "C16H15NO2", "space_group": "P-1", "property": "band gap", "method": {"name": "HSE06, without phonons or spin–orbit coupling, but for the values that name the coupling", "program": "dft", "known_error": ""}, "notes": ["Coordinates of k are in the reciprocal axes of the conventional cell."], "structure": {"cell": {"a": 7.692, "b": 8.187, "c": 10.315, "alpha": 81.22, "beta": 79.98, "gamma": 80.71}, "sites": [["C", "2i", 0.0436, 0.2717, 0.0443], ["C", "2i", 0.0603, 0.5644, 0.329], ["C", "2i", 0.0717, 0.7331, 0.309], ["C", "2i", 0.0862, 0.5244, 0.686], ["C", "2i", 0.1271, 0.7363, 0.9041], ["C", "2i", 0.1249, 0.8244, 0.6628], ["C", "2i", 0.1433, 0.2794, 0.383], ["C", "2i", 0.1785, 0.8395, 0.7767], ["C", "2i", 0.2007, 0.4466, 0.3661], ["C", "2i", 0.232, 0.7815, 0.3244], ["C", "2i", 0.2812, 0.6537, 0.9735], ["C", "2i", 0.304, 0.961, 0.7816], ["C", "2i", 0.3615, 0.4929, 0.3784], ["C", "2i", 0.3752, 0.6635, 0.3563], ["C", "2i", 0.3983, 0.7835, 0.9859], ["C", "2i", 0.4623, 0.873, 0.8496], ["H", "2i", 0.0389, 0.1758, 0.7178], ["H", "2i", 0.0811, 0.3441, 0.9492], ["H", "2i", 0.1506, 0.2049, 0.0961], ["H", "2i", 0.1587, 0.9057, 0.5715], ["H", "2i", 0.2327, 0.5889, 0.0705], ["H", "2i", 0.2447, 0.9131, 0.3122], ["H", "2i", 0.2335, 0.059, 0.841], ["H", "2i", 0.3198, 0.8743, 0.0486], ["H", "2i", 0.3614, 0.5603, 0.9137], ["H", "2i", 0.3487, 0.0206, 0.6816], ["H", "2i", 0.4736, 0.4016, 0.4024], ["H", "2i", 0.4532, 0.0348, 0.1425], ["H", "2i", 0.4571, 0.2172, 0.2124], ["H", "2i", 0.5002, 0.7038, 0.3631], ["H", "2i", 0.5113, 0.7238, 0.0356], ["O", "2i", 0.2235, 0.1446, 0.4195], ["O", "2i", 0.2283, 0.4667, 0.7206], ["N", "2i", 0.0271, 0.6953, 0.6533]], "relaxed_in": "r²SCAN+rVV10", "starting_structure": "a measured one from the Crystallography Open Database"}, "values": {"band_gap_eV": 3.23, "gap_type": "direct", "valence_top_at": "zone-boundary point k = (0, 0, 0.5)", "conduction_bottom_at": "zone-boundary point k = (0, 0, 0.5)", "least_direct_gap_eV": 3.23, "band_gap_with_spin_orbit_eV": 3.23}, "ground_state": {"method": "r²SCAN+rVV10", "program": "dft", "energy_above_hull_meV_per_atom": 187, "band_gap_eV": 2.4, "magnetic_order": "none"}, "notes_on_the_results": {"notes": ["The conduction bands are as low at the zone-boundary point k = (0.5, 0, 0), to within 0.01 eV.", "Spin–orbit coupling doesn't change the gap in r²SCAN on this structure, and so is taken not to change HSE06's.", "The remaining notes are on the crystal's structure and ground state.", "Its volume ends 6% smaller than in the measured structure from which it began. The calculation leaves out thermal and zero-point expansion."]}, "run_times": {"this_property": ["HSE06 single point with band energies (68 atoms, 18 k-points, bands at 6 k-points): 40 s on 32 vCPUs (Intel Xeon).", "r²SCAN single point, 2 runs (68 atoms): 12 s (18 k-points) and 47 s (72 k-points) on 16 vCPUs (Intel Xeon).", "r²SCAN single point with band energies, 2 runs (68 atoms, 18 k-points): 28 s (bands at 38 k-points) and 48 s (bands at 81 k-points) on 16 vCPUs (Intel Xeon).", "r²SCAN+SOC single point with band energies (68 atoms, 18 k-points, with a search for the band edges over many further k-points): 42 s on 16 vCPUs (Intel Xeon).", "Together these used 69 vCPU-minutes.", "Of these, the runs added for a study of the band edges with spin–orbit coupling (methods run: r²SCAN, r²SCAN+SOC) used 47 vCPU-minutes.", "A calculation may also rest on runs that weren't added for it."]}}